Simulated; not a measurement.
{"series": "The electrode's outermost Ti site at interface 1, in a stack of monoclinic HfO₂(001) between Ti₃AlC(001) electrodes, by what takes it", "what_changes": "what takes it", "about": "These values are gathered from the members' own records, and the series may have further members that aren't given here. A pair of members is compared in the methods that have both. The methods disagree on it if two put it in opposite orders, each by more than any stated margin, and it's otherwise too close to tell if one is within that margin. Signs are counted likewise. A percentage is null where the mean size is within the margin. Agreement between methods doesn't show that they're right.", "quantities": [{"quantity": "the formation energy at the electrode's Fermi level, with atoms from their elements, in eV", "methods_and_checks": ["Plane-wave PAW DFT, with waves that fade out about a cutoff of 510 eV and end at 561, a shifted 2×2×1 k-mesh and 0.2 eV of Gaussian smearing, extrapolated to none. The meta-GGA r²SCAN relaxed all the atoms, and so did the screened hybrid HSE06 for a defect that was put over 3.5 Å into the oxide. The other values, with the meta-GGA LAK's and the GGA PBEsol's, are single points on r²SCAN's structures. Each functional's last run had a search for lower electronic states, and a free spin unless a note says otherwise. A hybrid gives the oxide the widest gap of these, and is the least suited to the metal. Against 10 measured barriers for electrons, in stacks with stoichiometric interfaces, HSE06 was 1.34 eV off on average (42% of their size), mostly too low. That failed our check, as it did no better between like cases than predicting no change. Against 8 measured barriers for electrons, in stacks with oxidised interfaces, HSE06 was 0.80 eV off on average (25% of their size), mostly too low. That failed our check, as it did no better between like cases than predicting no change. A defect's shift of the barrier had the measured sign in 9 of 9 cases in HSE06, as a median over sites, though 7 of those medians were under 0.1 eV. No formation energy or size of a shift was checked. The cell is neutral, so any charge on the defect comes from the electrodes, whose Fermi level sets it. Every value is for this cell's 7.5 × 10¹³ defects per cm², with no correction to a lone defect. Inside the oxide that density favours smaller charges, lowers a positive defect's levels and raises a negative one's. No value has vibrations or temperature. The site lies in the electrode's outer plane at interface 1, where Ti95 had four Al, one C and one O."], "members": [{"member": "Al", "note": "In PBEsol the oxide's inner atoms hold a little charge at the Fermi level, in the tails of the electrode's states or in states of their own. With a free spin HSE06 makes a false magnet of this electrode (0.12 μB on its average atom), so its values here have no spin.", "HSE06": 1.2, "LAK": 1.05, "r²SCAN": 1.12, "PBEsol": 1.11}, {"member": "La", "note": "In PBEsol the oxide's inner atoms hold a little charge at the Fermi level, in the tails of the electrode's states or in states of their own. With a free spin HSE06 makes a false magnet of this electrode (0.12 μB on its average atom), so its values here have no spin. In LAK and r²SCAN the spins of far atoms differ from the clean stack's, which adds noise to that energy.", "HSE06": 0.65, "LAK": 1.08, "r²SCAN": 0.75, "PBEsol": 0.52}, {"member": "Si", "note": "In r²SCAN O105 has left its site, 2.0 Å from the electrode's outer plane at interface 1, for a place 2.3 Å away and 2.0 Å from the electrode's outer plane at interface 1. So the values are of the defect together with that rearrangement. In PBEsol the oxide's inner atoms hold a little charge at the Fermi level, in the tails of the electrode's states or in states of their own. With a free spin HSE06 makes a false magnet of this electrode (0.12 μB on its average atom), so its values here have no spin. In LAK and r²SCAN the spins of far atoms differ from the clean stack's, which adds noise to that energy.", "HSE06": 1.74, "LAK": 1.79, "r²SCAN": 1.66, "PBEsol": 1.36}, {"member": "a vacancy", "note": "In r²SCAN O105 has left its site, 2.0 Å from the electrode's outer plane at interface 1, for a place 1.9 Å away and 1.9 Å from the electrode's outer plane at interface 1. So the values are of the defect together with that rearrangement. The barrier's shift is this form's, and not the defect's in general. In r²SCAN another form, in which no atom has left its site, is 0.34 eV higher, and at this cell's density shifts it by +0.18 eV instead of +0.02. In PBEsol the oxide's inner atoms hold a little charge at the Fermi level, in the tails of the electrode's states or in states of their own. With a free spin HSE06 makes a false magnet of this electrode (0.12 μB on its average atom), so its values here have no spin. In LAK and r²SCAN the spins of far atoms differ from the clean stack's, which adds noise to that energy.", "HSE06": 2.92, "LAK": 2.78, "r²SCAN": 2.88, "PBEsol": 2.97}], "agreement": {"margin": 0.05, "all methods": {"on_each_member's_sign": {"agree": 4, "disagree": 0}, "on_each_pair's_order": {"agree": 5, "disagree": 0, "too_close_to_tell": 1}}, "LAK against HSE06": {"on_each_member's_sign": {"agree": 4, "disagree": 0}, "on_each_pair's_order": {"agree": 5, "disagree": 0, "too_close_to_tell": 1}, "mean_difference": 0.0475, "mean_absolute_difference_as_percent_of_the_mean_size": 11.8, "mean_absolute_difference_in_changes_between_members_as_percent_of_their_mean_size": 26.3}, "r²SCAN against HSE06": {"on_each_member's_sign": {"agree": 4, "disagree": 0}, "on_each_pair's_order": {"agree": 6, "disagree": 0}, "mean_difference": -0.025, "mean_absolute_difference_as_percent_of_the_mean_size": 4.6, "mean_absolute_difference_in_changes_between_members_as_percent_of_their_mean_size": 7.9}, "PBEsol against HSE06": {"on_each_member's_sign": {"agree": 4, "disagree": 0}, "on_each_pair's_order": {"agree": 6, "disagree": 0}, "mean_difference": -0.137, "mean_absolute_difference_as_percent_of_the_mean_size": 10.0, "mean_absolute_difference_in_changes_between_members_as_percent_of_their_mean_size": 18.1}}}, {"quantity": "the shift of the electron barrier at the nearer interface, in eV", "methods_and_checks": ["Plane-wave PAW DFT, with waves that fade out about a cutoff of 510 eV and end at 561, a shifted 2×2×1 k-mesh and 0.2 eV of Gaussian smearing, extrapolated to none. The meta-GGA r²SCAN relaxed all the atoms, and so did the screened hybrid HSE06 for a defect that was put over 3.5 Å into the oxide. The other values, with the meta-GGA LAK's and the GGA PBEsol's, are single points on r²SCAN's structures. Each functional's last run had a search for lower electronic states, and a free spin unless a note says otherwise. A hybrid gives the oxide the widest gap of these, and is the least suited to the metal. Against 10 measured barriers for electrons, in stacks with stoichiometric interfaces, HSE06 was 1.34 eV off on average (42% of their size), mostly too low. That failed our check, as it did no better between like cases than predicting no change. Against 8 measured barriers for electrons, in stacks with oxidised interfaces, HSE06 was 0.80 eV off on average (25% of their size), mostly too low. That failed our check, as it did no better between like cases than predicting no change. A defect's shift of the barrier had the measured sign in 9 of 9 cases in HSE06, as a median over sites, though 7 of those medians were under 0.1 eV. No formation energy or size of a shift was checked. The cell is neutral, so any charge on the defect comes from the electrodes, whose Fermi level sets it. Every value is for this cell's 7.5 × 10¹³ defects per cm², with no correction to a lone defect. Inside the oxide that density favours smaller charges, lowers a positive defect's levels and raises a negative one's. No value has vibrations or temperature. The site lies in the electrode's outer plane at interface 1, where Ti95 had four Al, one C and one O."], "members": [{"member": "Al", "note": "In PBEsol the oxide's inner atoms hold a little charge at the Fermi level, in the tails of the electrode's states or in states of their own. With a free spin HSE06 makes a false magnet of this electrode (0.12 μB on its average atom), so its values here have no spin.", "HSE06": 0.13, "LAK": 0.15, "r²SCAN": 0.13, "PBEsol": 0.09}, {"member": "La", "note": "In PBEsol the oxide's inner atoms hold a little charge at the Fermi level, in the tails of the electrode's states or in states of their own. With a free spin HSE06 makes a false magnet of this electrode (0.12 μB on its average atom), so its values here have no spin. In LAK and r²SCAN the spins of far atoms differ from the clean stack's, which adds noise to that energy.", "HSE06": 0.13, "LAK": 0.11, "r²SCAN": 0.11, "PBEsol": 0.09}, {"member": "Si", "note": "In r²SCAN O105 has left its site, 2.0 Å from the electrode's outer plane at interface 1, for a place 2.3 Å away and 2.0 Å from the electrode's outer plane at interface 1. So the values are of the defect together with that rearrangement. In PBEsol the oxide's inner atoms hold a little charge at the Fermi level, in the tails of the electrode's states or in states of their own. With a free spin HSE06 makes a false magnet of this electrode (0.12 μB on its average atom), so its values here have no spin. In LAK and r²SCAN the spins of far atoms differ from the clean stack's, which adds noise to that energy.", "HSE06": 0.08, "LAK": 0.08, "r²SCAN": 0.07, "PBEsol": 0.05}, {"member": "a vacancy", "note": "In r²SCAN O105 has left its site, 2.0 Å from the electrode's outer plane at interface 1, for a place 1.9 Å away and 1.9 Å from the electrode's outer plane at interface 1. So the values are of the defect together with that rearrangement. The barrier's shift is this form's, and not the defect's in general. In r²SCAN another form, in which no atom has left its site, is 0.34 eV higher, and at this cell's density shifts it by +0.18 eV instead of +0.02. In PBEsol the oxide's inner atoms hold a little charge at the Fermi level, in the tails of the electrode's states or in states of their own. With a free spin HSE06 makes a false magnet of this electrode (0.12 μB on its average atom), so its values here have no spin. In LAK and r²SCAN the spins of far atoms differ from the clean stack's, which adds noise to that energy.", "HSE06": 0.03, "LAK": 0.02, "r²SCAN": 0.02, "PBEsol": 0.01}], "agreement": {"margin": 0.02, "all methods": {"on_each_member's_sign": {"agree": 3, "disagree": 0, "too_close_to_tell": 1}, "on_each_pair's_order": {"agree": 5, "disagree": 0, "too_close_to_tell": 1}}, "LAK against HSE06": {"on_each_member's_sign": {"agree": 3, "disagree": 0, "too_close_to_tell": 1}, "on_each_pair's_order": {"agree": 5, "disagree": 0, "too_close_to_tell": 1}, "mean_difference": -0.0025, "mean_absolute_difference_as_percent_of_the_mean_size": 13.5, "mean_absolute_difference_in_changes_between_members_as_percent_of_their_mean_size": 37.1}, "r²SCAN against HSE06": {"on_each_member's_sign": {"agree": 3, "disagree": 0, "too_close_to_tell": 1}, "on_each_pair's_order": {"agree": 5, "disagree": 0, "too_close_to_tell": 1}, "mean_difference": -0.01, "mean_absolute_difference_as_percent_of_the_mean_size": 10.8, "mean_absolute_difference_in_changes_between_members_as_percent_of_their_mean_size": 17.1}, "PBEsol against HSE06": {"on_each_member's_sign": {"agree": 3, "disagree": 0, "too_close_to_tell": 1}, "on_each_pair's_order": {"agree": 5, "disagree": 0, "too_close_to_tell": 1}, "mean_difference": -0.0325, "mean_absolute_difference_as_percent_of_the_mean_size": 35.1, "mean_absolute_difference_in_changes_between_members_as_percent_of_their_mean_size": 20.0}}}]}